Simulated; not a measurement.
{"formula": "Ca2AuSn", "space_group": "P4/mmm", "property": "optical response and colour of a metal", "method": {"name": "r²SCAN", "program": "dft", "known_error": "In our tests on 21 metals, its reflectance near 633 nm missed the measured one by 4 percentage points in the median, but by 19 to 28 in copper, TiN and AuAl₂, and in an earlier test by 38 in VN."}, "notes": ["The spectrum is that of independent particles, without local fields or spin–orbit coupling. The free electrons' damping isn't calculated, but taken as 0.1 eV. The transitions between bands are smeared by 0.1 eV, and their lifetimes, which would smooth peaks and dips, are left out.", "A reflectance is a flat surface's at normal incidence, and the colour is that of its mirror reflection in daylight. They and ε are means over polarisations. The film is free-standing and has that mean ε, and the sunlight is AM1.5G. The sphere is far smaller than the wavelength, and a value for a range is a mean over photon energy.", "r²SCAN puts the filled d bands of Au too high, so any transitions from them begin too low, in a true metal by some tenths of an eV.", "The lowest plasmon is taken as the first energy at which ε₁ rises through zero with an ε₂ under 2, or under 5 if that zero is sharp. The strongest peak of energy loss can lie far higher. Over 8 eV ε₁ often grazes zero, so the plasmon can be many eV wide, and another zero could have counted. Its energy hasn't been tested against measurement."], "caution": "The crystal's structure or ground state is in some doubt; see the notes after the results.", "structure": {"cell": {"a": 3.586, "c": 8.003}, "sites": [["Ca", "2g", 0, 0, 0.2268], ["Au", "1c", 0.5, 0.5, 0], ["Sn", "1d", 0.5, 0.5, 0.5]], "relaxed_in": "r²SCAN", "starting_structure": "a calculated one from the Alexandria database"}, "values": {"unscreened_plasma_energy_of_free_electrons_eV": 5.73, "least_unscreened_plasma_energy_over_polarisations_eV": 3.49, "polarisation_of_plasmon_and_onset": "across c", "lowest_plasmon_eV": 11.81, "interband_onset_eV": null, "reflectance_percent": {"450 nm": 49, "550 nm": 61, "633 nm": 67, "650 nm": 68}, "permittivity_at_633_nm": {"ε1": -6.4, "ε2": 14}, "interband_ε2": {"0.5 eV": 43, "0.75 eV": 27, "1 eV": 13, "1.25 eV": 13, "1.5 eV": 12, "2 eV": 13, "3 eV": 7.4, "5 eV": 4.3}, "plasmonic_quality_−ε1/ε2_at_633_nm": 0.46, "colour_CIELAB": {"L*": 82, "a*": 2, "b*": 11, "C*": 12}, "sunlight_absorbed_by_an_opaque_piece_percent": 33, "daylight_through_a_10_nm_film_percent": 37, "width_of_hyperbolic_range_eV": 0.29, "absorption_of_a_small_sphere_in_water_um2_per_um3": {"400 to 700 nm": 30, "700 to 1350 nm": 3.4}, "mean_interband_ε2_from_800_to_2500_nm": 20}, "ground_state": {"method": "r²SCAN", "program": "dft", "energy_above_hull_meV_per_atom": 34, "magnetic_order": "none"}, "notes_on_the_results": {"notes": ["The free electrons' plasma energy is 5.73 eV (6.6 across c and 3.5 along c). The plasmon is given for light polarised across c, where the crystal conducts best. With the transitions between bands, the lowest plasmon lies at 11.81 eV, where that polarisation's ε₁ rises through zero and ε₂, with the free electrons' part, is 0.43.", "Up to 8 eV, the mean ε₂ of the transitions between bands has local peaks of 5.0 at 5.3 eV and 4.3 at 7.1 eV. For light polarised across c, the ε₂ of the transitions between bands is already over 1 at 0.3 eV, the lowest energy that is looked at, so no onset is given. A clear window, in which it stays under 1 just above the plasmon, is looked for only where the plasmon lies under 5 eV.", "At 633 nm, depending on the polarisation, it reflects 69% across c and 61% along c, a contrast of 8 points.", "The absorption of a small sphere of it in water has no strong, clear peak between 0.5 and 5 eV, but rises to 85 μm² per μm³ by 5 eV. The sphere's plasmon needs ε₁ near −3.5 and a small ε₂.", "From 0.91 eV to 1.20 eV the crystal is hyperbolic: ε₁ is negative for one polarisation and positive for another, and in both larger in size than ε₂. The loss matters least at 1.04 eV, where ε is −49 + 17i across c and 17 + 12i along c. Its lower end is set by the positive ε₁, and just beyond it ε is 10 + 10i along c. Its upper end is set by the positive ε₁, and just beyond it ε is 21 + 21i along c.", "The remaining notes are on the crystal's structure and ground state.", "Learned potentials relaxed some other structures of this formula and put them higher, and DFT didn't calculate them, so one may still be lower."]}, "run_times": {"this_property": ["r²SCAN single point with independent-particle optics (4 atoms, 576 k-points, 68 bands, k·p interpolation between the k-points): 42 s on 4 vCPUs (AMD EPYC)."]}}